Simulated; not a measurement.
{"formula": "AgTi3Te6", "space_group": "R-3", "property": "Bader charges", "method": {"name": "r²SCAN+rVV10, with Bader's analysis of the density", "program": "our DFT code", "known_error": "In our tests on over 100 crystals, our DFT code's and VASP's mean charges of an element differed by 0.01 e in the median, and by about 0.3 e at most, in perchlorates, where our DFT code's match a calculation with all the electrons."}, "notes": ["A Bader charge is not an oxidation state: in a salt it's usually smaller, and in an alloy it also counts how the atoms share the space.", "Our own script averages the atoms' charges, and gives any maximum of the density on a bond between two like atoms of a non-metal or metalloid to those atoms.", "Electrons between the atoms, as in an electride, count as an atom's unless the density has a maximum there.", "The values leave out spin–orbit coupling."], "caution": "The crystal's structure or ground state is in some doubt; see the notes after the results.", "structure": {"cell": {"a": 6.678, "c": 20.639}, "sites": [["Ag", "3a", 0, 0, 0], ["Ti", "3b", 0, 0, 0.5], ["Ti", "6c", 0, 0, 0.1628], ["Te", "18f", 0.0028, 0.3474, 0.9143]], "relaxed_in": "r²SCAN+rVV10", "starting_structure": "a calculated one from the Open Quantum Materials Database"}, "values": {"mean_charges_e": {"Ag": 0.24, "Ti": 1.47, "Te": -0.78}, "mean_basin_volumes_Å3": {"Ag": 19.2, "Ti": 11.2, "Te": 35.5}}, "ground_state": {"method": "r²SCAN+rVV10", "program": "our DFT code", "energy_above_hull_meV_per_atom": 38, "magnetic_order": "antiferromagnetic", "kind_of_order_is_decided_in_this_method": false}, "notes_on_the_results": {"notes": ["The remaining notes are on the crystal's structure and ground state.", "The magnetic order is undecided, since the lowest states are too close to rank with confidence. DFT often gives a metal weak moments that the real one lacks, so this one's may not be real."]}, "run_times": {"this_property": ["Our DFT code, r²SCAN+rVV10 single point with Bader charges (20 atoms, 256 k-points, spin-polarised): 94 s on 16 vCPUs (AMD EPYC)."]}}